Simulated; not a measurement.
{"formula": "C12H20N2O2", "space_group": "P-1", "property": "band gap", "method": {"name": "HSE06, without phonons or spin–orbit coupling, but for the values that name the coupling", "program": "dft", "known_error": ""}, "notes": ["Coordinates of k are in the reciprocal axes of the conventional cell."], "values": {"band_gap_eV": 2.99, "gap_type": "indirect", "valence_top_at": "zone-boundary point k = (0.5, −0.5, 0.5)", "conduction_bottom_at": "zone-boundary point k = (0.5, 0, −0.5)", "least_direct_gap_eV": 3.02, "least_direct_gap_at": "zone-boundary point k = (0.5, −0.5, 0.5)", "band_gap_with_spin_orbit_eV": 2.99}, "structure": {"cell": {"a": 4.804, "b": 9.708, "c": 12.911, "alpha": 97.16, "beta": 92.05, "gamma": 102.58}, "sites": [["C", "2i", 0.0122, 0.0885, 0.1762], ["C", "2i", 0.0228, 0.7932, 0.7396], ["C", "2i", 0.1928, 0.2085, 0.5954], ["C", "2i", 0.236, 0.1446, 0.102], ["C", "2i", 0.2402, 0.8434, 0.6622], ["C", "2i", 0.2463, 0.7168, 0.0668], ["C", "2i", 0.3054, 0.4295, 0.7324], ["C", "2i", 0.3258, 0.1578, 0.5044], ["C", "2i", 0.4215, 0.6144, 0.4238], ["C", "2i", 0.4427, 0.7376, 0.5096], ["C", "2i", 0.4578, 0.7202, 0.1582], ["C", "2i", 0.4781, 0.5712, 0.1783], ["H", "2i", 0.071, 0.0022, 0.2131], ["H", "2i", 0.0331, 0.6565, 0.0799], ["H", "2i", 0.0839, 0.7074, 0.7767], ["H", "2i", 0.0869, 0.6389, 0.5714], ["H", "2i", 0.0892, 0.3807, 0.7508], ["H", "2i", 0.1777, 0.2299, 0.0642], ["H", "2i", 0.1831, 0.2547, 0.3034], ["H", "2i", 0.1936, 0.9579, 0.8675], ["H", "2i", 0.1848, 0.9315, 0.6269], ["H", "2i", 0.2634, 0.0617, 0.0404], ["H", "2i", 0.2279, 0.824, 0.0551], ["H", "2i", 0.2491, 0.0544, 0.4586], ["H", "2i", 0.2681, 0.5105, 0.1949], ["H", "2i", 0.31, 0.5383, 0.7177], ["H", "2i", 0.3111, 0.6666, -0.0062], ["H", "2i", 0.3302, 0.2193, 0.8566], ["H", "2i", 0.4439, 0.1887, 0.1442], ["H", "2i", 0.3926, 0.7771, 0.2286], ["H", "2i", 0.4547, 0.8837, 0.7009], ["H", "2i", 0.4603, 0.4869, 0.8925], ["O", "2i", -0.0187, 0.1526, 0.6374], ["O", "2i", 0.2391, 0.5033, 0.4103], ["N", "2i", 0.25, 0.7272, 0.5806], ["N", "2i", 0.3554, 0.3483, 0.6358]], "relaxed_in": "r²SCAN+rVV10", "starting_structure": "a measured one from the Crystallography Open Database"}, "ground_state": {"method": "r²SCAN+rVV10", "program": "dft", "energy_above_hull_meV_per_atom": 108, "band_gap_eV": 2.17, "magnetic_order": "none"}, "notes_on_the_results": {"notes": ["Spin–orbit coupling doesn't change the gap in r²SCAN on this structure, and so is taken not to change HSE06's.", "The remaining notes are on the crystal's structure and ground state.", "Its volume ends 7% smaller than in the measured structure from which it began. The calculation leaves out thermal and zero-point expansion."]}, "run_times": {"this_property": ["HSE06 single point with band energies (72 atoms, 20 k-points, bands at 6 k-points): 40 s on 32 vCPUs (Intel Xeon).", "r²SCAN single point, 2 runs (72 atoms): 9 s (20 k-points) and 32 s (72 k-points) on 16 vCPUs (Intel Xeon).", "r²SCAN single point with band energies, 3 runs (72 atoms, 20 k-points): from 16 s (bands at 15 k-points) to 32 s (bands at 81 k-points) on 16 vCPUs (Intel Xeon), summing to 73 s.", "r²SCAN+SOC single point with band energies (72 atoms, 20 k-points, with a search for the band edges over many further k-points): 53 s on 16 vCPUs (Intel Xeon).", "Together these used 66 vCPU-minutes.", "Of these, the runs added for a study of the band edges with spin–orbit coupling (methods run: r²SCAN, r²SCAN+SOC) used 45 vCPU-minutes.", "A calculation may also rest on runs that weren't added for it."]}}